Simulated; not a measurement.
{"formula": "Ag8Te3Se", "space_group": "P1", "property": "band gap", "method": {"name": "HSE06, without phonons or spin–orbit coupling, but for the values that name the coupling", "program": "dft", "known_error": "In our tests on 80 compounds of Cu or Ag, HSE06 missed the measured gap by 0.35 eV on average, and was usually too narrow."}, "notes": ["HSE06's band edges were sought on its k-mesh, at points where the ground state's bands lie at or near their edges, and where its own levels pointed to a narrower gap. So a place that symmetry doesn't fix is usually taken from those bands, and is only rough.", "The change that spin–orbit coupling makes to the gap is from HSE06 made self-consistent with it.", "Coordinates of k are in the reciprocal axes of the conventional cell."], "values": {"band_gap_eV": 0.6, "gap_type": "indirect", "valence_top_at": "near k = (−0.04, 0.12, 0.36)", "conduction_bottom_at": "Γ", "least_direct_gap_eV": 0.72, "least_direct_gap_at": "Γ", "band_gap_with_spin_orbit_eV": 0.54, "least_direct_gap_with_spin_orbit_eV": 0.66}, "structure": {"cell": {"a": 4.668, "b": 7.346, "c": 8.222, "alpha": 84.68, "beta": 90.33, "gamma": 89.51}, "sites": [["Ag", "1a", 0, 0, 0], ["Ag", "1a", 0.014, 0.858, 0.3574], ["Ag", "1a", 0.2311, 0.6224, 0.8378], ["Ag", "1a", 0.3765, 0.5301, 0.3892], ["Ag", "1a", 0.5019, 0.8131, 0.1214], ["Ag", "1a", 0.5261, 0.9679, 0.7669], ["Ag", "1a", 0.7358, 0.2112, 0.2917], ["Ag", "1a", 0.9015, 0.2934, 0.7383], ["Te", "1a", 0.2197, 0.1632, 0.4891], ["Te", "1a", 0.4819, 0.2323, 0.9867], ["Te", "1a", 0.7181, 0.6602, 0.6319], ["Se", "1a", 0.9982, 0.6198, 0.1363]], "relaxed_in": "r²SCAN", "starting_structure": "a calculated one from the Alexandria database"}, "ground_state": {"method": "r²SCAN", "program": "dft", "energy_above_hull_meV_per_atom": 25, "band_gap_eV": 0.34, "band_gap_with_spin_orbit_eV": 0.3, "magnetic_order": "none"}, "notes_on_the_results": {"notes": ["At their nearest, the two edges' k-points lie 0.29 Å⁻¹ apart.", "The coupling changes the ground state's gap by at most a third, and on average narrows its direct gaps by under a third of the least one, so the bands are taken not to be inverted by it."]}, "run_times": {"this_property": ["HSE06 single point with band energies, 3 runs (12 atoms): from 23 s (12 k-points, bands at 5 k-points) to 58 s (54 k-points, bands at 6 k-points) on 16 vCPUs (AMD EPYC), summing to 2.1 min.", "HSE06 single point, 3 runs (12 atoms): from 18 s (12 k-points) to 47 s (54 k-points) on 16 vCPUs (AMD EPYC), summing to 99 s.", "HSE06+SOC single point with band energies, 4 runs (12 atoms, 40 k-points): from 3.5 min (bands at 3 k-points) to 6.0 min (bands at 15 k-points) on 32 vCPUs (AMD EPYC), summing to 21 min.", "Together these used 12 vCPU-hours."]}}